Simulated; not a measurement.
{"material": "amorphous Si₃N₄", "defect": "Tl in place of Si", "method": "These results are calculated by density functional theory, in the hybrid HSE06 unless a key names another functional. The film is modelled by 6 periodic cells, with no surface, which were chosen from 32 for a low energy, a wide gap and few dangling bonds. First learned NEP potentials quenched them from the melt at about 20 K/ps and a chosen density, with springs against gas molecules, and the learned PET-MAD-S 1.6 annealed those. r²SCAN then aged each by keeping whichever of over 100 local disturbances lowered it, and r²SCAN+rVV10 relaxed it to zero stress. Plain r²SCAN then relaxed its atoms once more. Each site is a random Si atom of a cell. The film only relaxes about the defect, and isn't melted or annealed with it, so an impurity that was there during growth may be bonded otherwise. Our plane-wave PAW DFT code relaxed each charge at fixed volume and spin, first in r²SCAN (500 eV) from distorted starts and from the neighbouring charges' structures, and then in HSE06 (450 eV) from the best of those, at Γ. Spin–orbit coupling and zero-point motion are left out. Charged cells have Kumagai and Oba's correction, and vertical levels that of Gake et al., both in our own code, with the film's dielectric constants from perturbation theory in r²SCAN, at Γ in one to three of its cells.", "known_error": "In our tests, mostly on vacancies, H and main-group guests in oxides and nitrides, a site's thermodynamic level in HSE06 moved by 0.05 eV in VASP at the same structures (root mean square), by 0.2 in a cell four times as large, and by 0.2 with 60% more starts, which moved a mean of six sites by 0.1. Most hardly moved, and a few by 1 eV or more. Those starts moved HSE06's vertical levels by 0.4 eV, and formation energies in both HSE06 and r²SCAN by 0.2, apart from two sites in Si₃N₄. Where we compared them, HSE06's gaps of such cells lay from about 1.5 eV under measured ones (SiO₂ and AlN) to about 1 over (Nb₂O₅), so whether a level near an edge is in a real film's gap isn't settled.", "check_against_measurements": "We found no measured level of an identified defect in an amorphous nitride. In HSE06, eleven vertical levels in amorphous oxides were 0.9 eV from measured absorption, photoemission and detrapping energies (root mean square), which misses our bar of 0.6, though an absorption also has the attraction that these leave out. The error in a change was 1.2 eV, against 2.1 for predicting none. HSE06's thermodynamic levels in two silicate glasses failed against redox potentials in melts: under 80% of pairs were in order, and changes were worse than predicting none. A melt compensates each charge and these cells don't, and the errors follow the defect's charge, by about 1 eV for each unit.", "definitions": "A level is the Fermi level at which two relaxed charges are equal in energy, whatever barrier lies between them. A vertical level keeps the atoms of its first charge, and has no attraction between electron and hole. Each method's edges are its own highest filled and lowest empty levels of the same cell with nothing added. They can be tail states, and they and the film's own traps can lie on the miscoordinated atoms that a fast quench leaves. U is the level at which a charge gains an electron less that at which it loses one. It is given only at sites where every carrier is on or beside the defect, and the spin on the Tl changes in both steps with no bond between anions made or broken, so its mean needn't be the difference of the mean levels. A carrier counts as spread if under about half of it lies in a sphere of 15 atoms' volume. So small a cell can't hold a shallow, hydrogen-like state. A state with no unpaired electron is spin-restricted. Each method has its own state of each charge, which is the lowest that it found, except that one with a spread carrier has to be 0.7 eV lower to count, and one with a carrier trapped elsewhere 0.5 eV. Charges that weren't tried can be lower, as the film itself can trap further carriers. A bond is any contact within 0.45 Å of the covalent radii's sum that no third atom bridges at over 80°. Formation energies have the Fermi level at the method's own valence edge, and exchange atoms with hcp Tl and Si. They leave out what the glass itself gained, where undoing the defect shows a gain. If the Tl held all the change, its formal valence would be the charge plus 4. An atom's spin or share is that in its Voronoi cell.", "charges_tried": ["0", "−1", "−2", "−3"], "site": "4 of 6", "place_angstrom": [0.98, 4.37, 1.87], "bonds_of_the_Si_that_was_there_in_r2scan": "N at 1.72, N at 1.73, N at 1.75, N at 1.81 Å", "the_host_cells_atoms_by_number_of_bonds_in_r2scan": {"N": {"2": 3, "3": 56, "4": 5}, "Si": {"4": 46, "5": 2}}, "structure_before_relaxing_made_from_the_r2scan_host": {"lattice_angstrom": [[10.895, -0.11, -0.23], [-0.111, 10.593, 0.037], [-0.231, 0.037, 10.568]], "positions_angstrom": {"N1": [8.18, 4.23, 0.93], "N2": [6.52, 0.1, 9.46], "N3": [7.82, 9.2, 4.79], "N4": [3.16, 2.53, 0.58], "N5": [0.16, 4.86, 8.09], "N6": [5.73, 0.32, 6.84], "N7": [5.23, 3.56, 2.25], "N8": [5.9, 0.13, 4.06], "N9": [1.57, 10.33, 7.78], "N10": [7.11, 6.58, 0.59], "N11": [5.29, 4.15, 7.15], "N12": [2.09, 9.65, 10.44], "N13": [7.27, 9.54, 2.02], "N14": [4.32, 7.58, 6.56], "N15": [3.23, 3.65, 5.17], "N16": [2.48, 4.24, 2.72], "N17": [7.47, 2.34, 8.16], "N18": [1.25, 0.19, 2.22], "N19": [9.86, 2.35, 6.88], "N20": [9.54, 6.27, 9.98], "N21": [8.59, 1.46, 0.4], "N22": [4.88, 6.47, 9.06], "N23": [1.02, 7.09, 6.51], "N24": [9.58, 3.28, 4.01], "N25": [4.81, 5.26, 4.49], "N26": [6.9, 1.74, 2.34], "N27": [1.92, 1.7, 6.45], "N28": [6.91, 8.38, 7.76], "N29": [8.71, 10.39, 7.96], "N30": [4.51, 9.2, 8.72], "N31": [4.66, 8.19, 0.63], "N32": [4.71, 6.1, 1.79], "N33": [8.92, 7.16, 2.11], "N34": [7.29, 5.13, 8.63], "N35": [2.18, 9.92, 4.8], "N36": [9.76, 3.53, 9.56], "N37": [10.87, 2.75, 1.55], "N38": [7.17, 5.26, 3.31], "N39": [8.37, 8.78, 10.25], "N40": [5.85, 2.62, 10.38], "N41": [7.79, 4.11, 5.99], "N42": [1.22, 1.8, 4.05], "N43": [1.27, 2.48, 8.97], "N44": [5.33, 8.03, 3.6], "N45": [9.33, 7.93, 6.5], "N46": [3.6, 4.05, 9.38], "N47": [-0.28, 8.82, 8.97], "N48": [2.66, 8.55, 2.48], "N49": [1.31, 4.8, 0.21], "N50": [10.42, 10.21, 5.78], "N51": [2.99, 6.85, 4.39], "N52": [9.47, 0.51, 3.03], "N53": [5.72, 2.46, 4.88], "N54": [2.82, 5.52, 7.28], "N55": [0.02, 5.5, 2.73], "N56": [2.38, 7.81, 8.79], "N57": [3.78, 1.49, 3.0], "N58": [8.13, 1.24, 5.53], "N59": [3.88, 1.31, 8.79], "N60": [9.49, 5.95, 4.81], "N61": [0.95, 4.51, 5.32], "N62": [0.29, 7.95, 4.06], "N63": [0.25, 8.2, 1.18], "N64": [6.75, 6.78, 5.57], "Si65": [7.53, 9.54, 8.91], "Si66": [2.08, 3.61, 10.06], "Si67": [6.29, 0.96, 5.51], "Si68": [5.5, 5.11, 2.94], "Si69": [5.27, 7.87, 7.98], "Si70": [10.62, 7.15, 2.35], "Si71": [8.03, 5.71, 1.96], "Si72": [4.94, 7.01, 5.02], "Si73": [5.34, 6.65, 0.23], "Si74": [1.35, 0.1, 6.06], "Si75": [7.65, 8.09, 6.18], "Si76": [7.79, 5.53, 4.99], "Si77": [4.2, 5.05, 8.19], "Si78": [5.13, 0.16, 8.33], "Si79": [10.46, 7.28, 5.35], "Si80": [6.63, 3.06, 1.33], "Si81": [-0.21, 3.17, 8.38], "Si82": [4.85, 3.74, 5.55], "Si83": [8.1, 0.59, 1.91], "Si84": [1.75, 2.88, 5.28], "Si85": [2.38, 0.58, 3.5], "Si86": [2.02, 8.28, 4.08], "Si87": [7.11, 1.65, 9.69], "Si88": [3.44, 8.7, 9.91], "Si89": [10.62, 5.05, 9.49], "Si90": [6.99, 3.97, 7.55], "Si91": [8.9, 2.9, 5.45], "Si92": [9.89, 9.35, 7.28], "Si93": [9.53, 2.9, 0.5], "Si94": [7.93, 5.56, 10.0], "Si95": [7.91, 8.21, 1.15], "Si96": [9.12, -0.08, 4.68], "Si97": [1.35, 9.15, 8.96], "Si98": [4.19, 7.75, 2.26], "Si99": [2.68, 7.22, 7.19], "Si100": [3.54, 2.98, 2.14], "Si101": [11.0, 1.32, 2.58], "Si102": [2.93, 5.1, 4.26], "Si103": [5.48, 1.63, 3.37], "Si104": [6.51, 9.3, 3.63], "Si105": [1.56, 9.36, 1.39], "Si106": [1.18, 5.39, 6.84], "Si107": [2.27, 1.35, 8.1], "Si108": [10.42, 4.69, 4.07], "Si109": [8.53, 1.32, 7.27], "Si110": [9.9, 7.98, 10.1], "Si111": [4.21, 2.55, 9.93], "Tl112": [0.98, 4.37, 1.87]}}, "gap_in_hse06_ev": 4.14, "gap_in_r2scan_ev": 3.26, "levels": [{"charges": "0/−1", "above_valence_edge_in_hse06_ev": 0.55, "below_conduction_edge_in_hse06_ev": 3.59, "above_valence_edge_in_r2scan_ev": 0.06, "notes_on_hse06": ["Here a carrier lies mainly on the film's atoms beyond the defect's first neighbours at charge 0, in a trap that the film has anyway or that the defect made."]}, {"charges": "−1/−2", "above_valence_edge_in_hse06_ev": 3.12, "below_conduction_edge_in_hse06_ev": 1.01, "above_valence_edge_in_r2scan_ev": 2.26}, {"charges": "−2/−3", "above_valence_edge_in_hse06_ev": 1.13, "below_conduction_edge_in_hse06_ev": 3.0, "above_valence_edge_in_r2scan_ev": 0.66}, {"charges": "−1/−3", "above_valence_edge_in_hse06_ev": 2.13, "below_conduction_edge_in_hse06_ev": 2.01, "above_valence_edge_in_r2scan_ev": 1.46}], "vertical_levels": [{"from_charge": "−1", "to_charge": "−2", "above_valence_edge_in_hse06_ev": 4.54, "below_conduction_edge_in_hse06_ev": -0.4, "notes_on_hse06": ["Here it lies within the conduction band."]}, {"from_charge": "−2", "to_charge": "−1", "above_valence_edge_in_hse06_ev": 1.09, "below_conduction_edge_in_hse06_ev": 3.05}, {"from_charge": "−2", "to_charge": "−3", "above_valence_edge_in_hse06_ev": 3.18, "below_conduction_edge_in_hse06_ev": 0.96}], "u_by_charge_in_hse06_ev": {"−2": -1.99}, "states_in_hse06": [{"charge": "0", "unpaired_electrons": 1, "carriers": "some trapped elsewhere in the film", "lowest_of_the_charges_tried_at_fermi_levels": "below 0.55 eV", "formation_energy_in_r2scan_ev": 6.0, "bonds_of_the_added_Tl": "N at 2.06, N at 2.13, N at 2.15, N at 2.15 Å", "atoms_with_most_spin": [{"atom": "N34", "spin": 0.74, "from_the_added_atom_angstrom": 5.6, "bonds": "Si at 1.65, Si at 1.68 Å"}, {"atom": "N22", "spin": 0.11, "from_the_added_atom_angstrom": 5.8, "bonds": "Si at 1.77, Si at 1.79, Si at 1.81 Å"}], "other_minima": [{"uncorrected_energy_over_this_in_hse06_ev": 0.58, "unpaired_electrons": 1, "carriers": "on or beside the defect"}], "unpaired_electrons_tried_in_either_method": [1], "starts": {"HSE06": 3, "r²SCAN": 13}, "largest_force_ev_per_angstrom": 0.02, "relaxed_positions_of_atoms_that_moved_over_0.15_angstrom": {"N5": [0.03, 4.87, 7.94], "N10": [7.06, 6.8, 0.31], "N16": [2.79, 4.37, 2.78], "N32": [4.87, 6.11, 1.79], "N34": [7.25, 4.99, 8.79], "N37": [10.7, 2.46, 1.46], "N38": [7.34, 5.22, 3.39], "N49": [1.41, 5.0, -0.16], "N55": [-0.52, 5.56, 2.86], "N60": [9.49, 5.93, 5.02], "Si68": [5.68, 5.13, 2.93], "Si70": [10.48, 7.28, 2.4], "Si71": [8.61, 5.46, 2.3], "Si94": [7.88, 5.66, 10.17], "Si102": [3.12, 5.14, 4.25], "Si108": [10.36, 4.67, 4.25]}}, {"charge": "−1", "unpaired_electrons": 0, "lowest_of_the_charges_tried_at_fermi_levels": "above 0.55 eV and below 2.13 eV", "formation_energy_in_r2scan_ev": 6.06, "correction_included_in_hse06_ev": 0.0, "bonds_of_the_added_Tl": "N at 2.07, N at 2.14, N at 2.15, N at 2.16 Å", "unpaired_electrons_tried_in_either_method": [0], "starts": {"HSE06": 1, "r²SCAN": 8}, "largest_force_ev_per_angstrom": 0.024, "relaxed_positions_of_atoms_that_moved_over_0.15_angstrom": {"N5": [0.02, 4.86, 7.94], "N10": [7.06, 6.79, 0.32], "N16": [2.79, 4.36, 2.77], "N32": [4.86, 6.12, 1.78], "N34": [7.28, 5.03, 8.75], "N37": [10.69, 2.46, 1.48], "N38": [7.34, 5.23, 3.38], "N49": [1.42, 5.02, -0.17], "N55": [-0.52, 5.56, 2.86], "N60": [9.49, 5.93, 5.01], "Si66": [2.13, 3.72, 9.94], "Si68": [5.68, 5.14, 2.92], "Si70": [10.48, 7.28, 2.4], "Si71": [8.61, 5.45, 2.26], "Si94": [7.85, 5.67, 10.07], "Si102": [3.13, 5.14, 4.25], "Si108": [10.36, 4.66, 4.25]}}, {"charge": "−2", "unpaired_electrons": 1, "carriers": "on or beside the defect", "formation_energy_in_r2scan_ev": 8.32, "correction_included_in_hse06_ev": 0.34, "bonds_of_the_added_Tl": "N at 2.10, N at 2.15, N at 2.56 Å", "atoms_with_most_spin": [{"atom": "Tl112", "spin": 0.38}, {"atom": "N16", "spin": 0.14, "from_the_added_atom_angstrom": 2.2, "bonds": "Si at 1.69, Si at 1.70, Tl at 2.15 Å"}, {"atom": "N49", "spin": 0.11, "from_the_added_atom_angstrom": 2.1, "bonds": "Si at 1.67, Si at 1.69, Tl at 2.10 Å"}], "other_minima": [{"uncorrected_energy_over_this_in_hse06_ev": -0.2, "unpaired_electrons": 1, "carriers": "some trapped elsewhere in the film"}], "unpaired_electrons_tried_in_either_method": [1], "starts": {"HSE06": 2, "r²SCAN": 16}, "largest_force_ev_per_angstrom": 0.017, "relaxed_positions_of_atoms_that_moved_over_0.15_angstrom": {"N5": [-0.01, 4.84, 7.9], "N10": [7.04, 6.82, 0.3], "N16": [2.71, 4.31, 2.85], "N37": [10.8, 2.52, 1.48], "N38": [7.34, 5.23, 3.36], "N49": [1.4, 4.99, -0.3], "N55": [-0.51, 5.56, 2.77], "N60": [9.52, 5.91, 4.97], "Si68": [5.66, 5.12, 2.93], "Si70": [10.46, 7.26, 2.4], "Si71": [8.63, 5.45, 2.25], "Si89": [10.54, 5.08, 9.34], "Si94": [7.85, 5.66, 10.09], "Si102": [3.09, 5.12, 4.3], "Tl112": [1.75, 5.78, 1.61]}}, {"charge": "−3", "unpaired_electrons": 0, "carriers": "on or beside the defect", "lowest_of_the_charges_tried_at_fermi_levels": "above 2.13 eV", "formation_energy_in_r2scan_ev": 8.98, "correction_included_in_hse06_ev": 0.86, "bonds_of_the_added_Tl": "N at 2.23, N at 2.26, N at 2.30, Si at 2.58 Å", "unpaired_electrons_tried_in_either_method": [0, 2], "starts": {"HSE06": 1, "r²SCAN": 29}, "largest_force_ev_per_angstrom": 0.024, "relaxed_positions_of_atoms_that_moved_over_0.15_angstrom": {"N1": [8.34, 4.33, 0.9], "N6": [5.64, 0.13, 6.82], "N7": [5.02, 3.39, 2.59], "N10": [7.17, 6.99, 0.11], "N12": [2.19, 9.37, 10.45], "N14": [4.57, 7.59, 6.55], "N15": [3.24, 3.86, 4.84], "N16": [3.81, 5.9, 2.7], "N22": [4.9, 6.38, 8.94], "N25": [5.09, 5.37, 4.7], "N26": [6.87, 1.95, 2.29], "N27": [2.08, 1.79, 6.37], "N28": [7.04, 8.39, 7.82], "N30": [4.68, 9.04, 8.93], "N31": [4.47, 7.53, 0.68], "N32": [5.74, 5.03, 1.08], "N37": [10.71, 2.5, 1.51], "N39": [8.57, 8.97, 10.33], "N45": [9.43, 8.08, 6.52], "N46": [3.55, 3.96, 9.21], "N49": [1.44, 4.91, 0.0], "N51": [2.83, 7.08, 4.9], "N53": [5.6, 2.4, 4.99], "N54": [2.85, 5.5, 7.13], "N55": [-0.45, 5.53, 2.84], "N56": [2.49, 7.83, 8.48], "N57": [3.73, 1.34, 2.98], "N60": [9.49, 5.92, 5.0], "N61": [0.84, 4.4, 5.42], "N64": [7.0, 6.84, 5.64], "Si69": [5.42, 7.8, 8.03], "Si70": [10.49, 7.23, 2.4], "Si71": [8.59, 5.43, 2.26], "Si72": [5.38, 7.06, 5.13], "Si73": [5.6, 6.36, 0.05], "Si74": [1.33, 0.24, 6.0], "Si75": [7.77, 8.2, 6.24], "Si80": [6.41, 3.39, 1.28], "Si83": [8.01, 0.72, 1.9], "Si84": [1.8, 2.97, 5.16], "Si88": [3.49, 8.31, 9.87], "Si92": [10.02, 9.47, 7.31], "Si94": [7.96, 5.7, 10.05], "Si97": [1.48, 9.13, 8.87], "Si98": [4.08, 7.55, 2.37], "Si99": [2.81, 7.21, 6.8], "Si100": [3.46, 2.81, 2.13], "Si102": [3.36, 5.55, 4.33], "Si108": [10.36, 4.65, 4.23], "Tl112": [1.32, 4.25, 2.13]}}]}